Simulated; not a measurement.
{"formula": "InGa3Sb4", "space_group": "P-43m", "property": "vacancy", "of": {"defect": "Ga vacancy", "charge": 0}, "method": {"name": "r²SCAN+rVV10 supercell, relaxed in a fixed cell", "program": "dft", "known_error": "In 25 pure metals the vacancy's energy was 0.3 eV from the measured one on average and up to 1.1 eV off, and five vacancies other than O's in compounds with a gap were 0.2 to 1.1 eV too low; no alloy or metallic compound was checked, and of magnetic compounds only two oxides, whose O vacancies were 0.3 and 0.9 eV too high."}, "notes": ["It is in a supercell of 64 atoms that repeats every 12.4 Å.", "In the compound the chemical potential of Ga is at most its element's, and wherever it is lower, the vacancy costs less by as much.", "The search can miss a lower form, in which a neighbouring anion moves into the empty site. Our studies of charges, which also began from that form, put 8 of 47 such vacancies 0.3 to 1.2 eV lower when neutral.", "This functional tends to spread holes that may really be localised, with a distortion and a deep level, and no starting structure was made to localise a single one.", "Only the neutral defect was calculated, though in a crystal with a gap a charged one may cost less.", "The values leave out spin–orbit coupling.", "The remaining notes are on the crystal's structure and ground state.", "With spin–orbit coupling a gap in r²SCAN+rVV10 is usually too narrow, so it needn't be nearer the real one than the gap without."], "caution": "Some of these results are doubtful; see the notes after them.", "structure": {"cell": {"a": 6.211}, "sites": [["In", "1a", 0, 0, 0], ["Ga", "3c", 0, 0.5, 0.5], ["Sb", "4e", 0.2583, 0.2583, 0.2583]], "relaxed_in": "r²SCAN+rVV10", "starting_structure": "an ordered model of a disordered alloy, made by putting other elements into a structure from the Materials Project or the Crystallography Open Database and relaxing it with the learned potential PET-OMat"}, "values": {"formation_energy_with_its_atom_put_in_its_element_eV": 2.02, "the_same_with_no_atom_moved_eV": 2.66, "element_as": "α-Ga (space group Cmce)", "change_of_net_moment_muB": null}, "ground_state": {"method": "r²SCAN+rVV10", "program": "dft", "energy_above_hull_meV_per_atom": 14, "magnetic_order": "none"}, "notes_on_the_results": {"notes": ["Relaxing moves the nearest atoms: 4 Sb by 0.31 Å inwards.", "It has no moment in this cell, where both spins share an odd number of electrons equally, though a lone vacancy would have at least one unpaired. The crystal's gap in r²SCAN+rVV10 is 0.19 eV, and the vacancy leaves 3.0 holes in the valence band or near it. Electrons or holes crowd the band of so small a cell, and an estimate of that, 0.25 eV, has been taken off the energy. Even so, the vacancy's energy can lie 0.5 eV from a lone one's.", "A learned potential (PET-OMat) gave DFT its first guess, and found no other low minimum by pushing the atoms around this vacancy. From the undistorted crystal, DFT reached the same energy. Two further starting structures for DFT had a new bond between two of the vacancy's anions. Those gave no clearly lower form.", "The remaining notes are on the crystal's structure and ground state.", "In r²SCAN+rVV10, a gap as narrow as this crystal's is often half the real one, or less."]}, "run_times": {"this_property": ["The learned potential PET-OMat, relaxations of a supercell with a vacancy (63 atoms, 1 defect position): 37 s on 16 vCPUs (AMD EPYC).", "r²SCAN+rVV10 relaxation in a fixed cell, 5 runs (2×2×2 k-mesh): from 47 s (63 atoms, 4 steps) to 2.0 min (63 atoms, 7 steps) on 16 vCPUs (AMD EPYC), summing to 6.5 min.", "r²SCAN+rVV10 single point, 10 runs (63 atoms): from 36 s (2×2×2 k-mesh) to 1.9 min (2×2×2 k-mesh, spin-polarised) on 16 vCPUs (AMD EPYC), summing to 13 min.", "r²SCAN+rVV10 single point, 2 runs (8 atoms): 12 s (4×4×4 k-mesh) and 13 s (6×6×6 k-mesh) on 4 vCPUs (AMD EPYC).", "Together these used 5.4 vCPU-hours.", "Its runs, timed or not, include those on the perfect crystal, but not any shared ones behind its element's energy."]}}